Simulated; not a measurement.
{"formula": "La5GaSn2", "space_group": "I4/mcm", "property": "Mössbauer parameters", "of": {"nucleus": "119Sn"}, "method": {"name": "r²SCAN", "program": "dft", "known_error": "In our tests its isomer shifts missed 27 measured ones by 0.12 mm/s on average, and its splittings were typically a quarter off, and too large for tin(II)."}, "notes": ["The parameters are for atoms at rest. Velocities are for the γ ray of 23.87 keV. The splitting has the sign of eQVzz, for the excited level's tabulated quadrupole moment Q of −132 mb (Stone, IAEA, INDC(NDS)-0833, 2021).", "The hyperfine field rests on the calculated magnetic order, leaves out its orbital and dipolar parts, and isn't given as a value. At Sb in Pd₂MnSb it was 15% too large (Phys. Rev. C 13, OSTI 7362589).", "The isomer shift is against CaSnO₃ or SnO₂, from the density at the nucleus by a straight line that is fitted to the measured shifts of 27 sites. How well it ranks similar crystals hasn't been tested.", "Spin–orbit coupling is left out, which can move the gradients at and beside Sn. In our tests it moved some heavy elements' by next to nothing, and Bi's in Bi₂Se₃ by over half.", "The gradients are those of the magnetic state, whose order, uneven filling of the orbitals or slight distortion can give a site a gradient or an asymmetry that the structure's symmetry forbids.", "Where the asymmetry is near 1, the signs and Vzz's axis say little.", "The remaining notes are on the crystal's structure and ground state.", "r²SCAN can give a metal moments that are too large, or that the real one lacks, and can choose the wrong order."], "values": {"sites": {"Sn": {"isomer_shift_mm_per_s": 1.86, "quadrupole_splitting_mm_per_s": -0.82, "Vzz_1e21_V_per_m2": 8.8, "asymmetry": 0.87, "Vzz_axis": "along c", "contact_hyperfine_field_T": null}}}, "structure": {"cell": {"a": 12.695, "c": 6.471}, "sites": [["La", "4b", 0, 0.5, 0.25], ["La", "16k", 0.081, 0.2098, 0], ["Ga", "4a", 0, 0, 0.25], ["Sn", "8h", 0.1604, 0.6604, 0]], "relaxed_in": "r²SCAN", "starting_structure": "a calculated one from the Alexandria database"}, "ground_state": {"method": "r²SCAN", "program": "dft", "energy_above_hull_meV_per_atom": 5, "magnetic_order": "ferromagnetic"}, "notes_on_the_results": {"notes": ["At Sn the calculation gives a contact hyperfine field of −0.6 T, counted as positive along the crystal's net spin moment.", "By Löwdin's projections, Sn's valence shell holds 1.40 s and 3.18 p electrons, of which the p orbital along the axis of Vzz holds 1.04 electrons, and the two across it 1.07 each on average. These counts move charge from anions to cations, so they compare only between sites with like neighbours, and to about 0.03 electron. In our tests an imbalance of under 0.2 electron followed the gradient poorly. In a few test crystals an s electron was worth about +3.6 mm/s of shift, and a p electron −0.4."]}, "run_times": {"this_property": ["r²SCAN single point with electric field gradients, 2 runs (16 atoms, spin-polarised): 64 s (160 k-points) and 88 s (360 k-points) on 16 vCPUs (AMD EPYC).", "r²SCAN single point (16 atoms, 160 k-points, spin-polarised): 95 s on 16 vCPUs (AMD EPYC).", "Together these used 66 vCPU-minutes."]}}